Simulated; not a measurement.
{"formula": "La2CoFeO6", "space_group": "R-3", "property": "relaxed structure and formation energy", "method": {"name": "r²SCAN+U (U = 2.3 eV on Co and 2.5 eV on Fe)", "program": "dft", "known_error": "On oxides and halides with a U in our tests, it missed measured formation enthalpies by 0.03 eV per atom and volumes by 1% on average. Its competing phases and elements may have used any of our builds. Put on one zero, their energies agreed within 0.13 meV per atom in nine of ten, but about one magnetic run in fifty ended in another state."}, "notes": ["A learned potential took the relaxation's first steps, and DFT finished it. No distortion of lower symmetry was looked for, except any that an order of spins or orbitals brings, so the crystal may be unstable against one.", "The hull is built from a list of measured and predicted phases of these elements, in the same method. Most of those were relaxed by a learned potential and then loosely by DFT, which in a few left the potential's cell as it was.", "The energies of the metals with a U, and of O₂, F₂ and Cl₂, each have a shift that is fitted to measured formation enthalpies.", "Through its 9 O, La shares faces with 1 Co and 1 Fe, edges with 6 La, 3 Co and 3 Fe, and corners with 6 La. Through its 6 O, Co shares faces with 2 La, edges with 6 La, and corners with 6 Fe. Through its 6 O, Fe shares faces with 2 La, edges with 6 La, and corners with 6 Co.", "The formation energy is relative to double hcp La, Co's fitted energy, Fe's fitted energy and O₂'s fitted energy.", "In our tests on oxides, the gap in r²SCAN with a U missed measured ones by 0.5 eV on average, and was about as often too wide as too narrow.", "r²SCAN+U can choose the wrong magnetic order, or give one to a crystal that really has none."], "values": {"formation_energy_eV_per_atom": -2.706, "energy_above_hull_meV_per_atom": 0, "band_gap_eV": 2.07, "gap_is_direct": false, "least_direct_gap_eV": 2.5, "density_g_per_cm3": 7.01, "volume_Å3_per_atom": 11.58, "magnetic_order": "ferromagnetic", "kind_of_order_is_decided_in_this_method": true, "net_moment_μB_per_formula_unit": 5.0, "dimensions_of_bonding": 3, "is_polar": false, "nearest_neighbours_Å": {"Co–O": 1.93, "Fe–O": 1.99, "La–O": 2.43}, "neighbours": {"La": "9 O (3 at 2.43, 3 at 2.72 and 3 at 2.75 Å) [3 more O at 3.07 Å]", "Co": "6 O at 1.93 Å [CoO₆ octahedron]", "Fe": "6 O at 1.99 Å [FeO₆ octahedron]", "O": "1 Co at 1.93 Å, 1 Fe at 1.99 Å (Co–O–Fe 161°) and 3 La (1 at 2.43, 1 at 2.72 and 1 at 2.75 Å)"}, "shortest_distances_of_other_pairs_Å": {"La–Co": 3.3, "La–Fe": 3.32, "La–La": 3.86, "Co–Fe": 3.87}, "lowest_mixture_of_other_formulas": [{"formula": "La4Co3FeO12", "space_group": "P-1", "share_of_atoms": 0.667, "formation_energy_eV_per_atom": -2.625, "structure_is_from": "the Materials Project"}, {"formula": "LaFeO3", "space_group": "Pnma", "share_of_atoms": 0.333, "formation_energy_eV_per_atom": -2.848, "structure_is_from": "the Materials Project"}], "energy_above_that_mixture_meV_per_atom": -7}, "structure": {"cell": {"a": 5.506, "c": 13.234}, "sites": [["La", "6c", 0, 0, 0.2491], ["Co", "3a", 0, 0, 0], ["Fe", "3b", 0, 0, 0.5], ["O", "18f", 0.0061, 0.4447, 0.7491]], "relaxed_in": "r²SCAN+U (U = 2.3 eV on Co and 2.5 eV on Fe)", "before_relaxation": {"source": "a calculated one from the Open Quantum Materials Database", "space_group": "R-3", "cell": {"a": 5.496, "c": 13.14}, "sites": [["La", "6c", 0, 0, 0.2489], ["Co", "3a", 0, 0, 0], ["Fe", "3b", 0, 0, 0.5], ["O", "18f", 0.0061, 0.442, 0.749]]}}, "notes_on_the_results": {"notes": ["Another structure of this formula, one from the Materials Project in space group P2_1/c, lies 1 meV per atom below the crystal, which counts as a tie, and has nearly the same volume.", "Occupations of the d shells' natural orbitals, out of 1 for each spin, with U = 2.3 eV on Co and 2.5 eV on Fe: Co, majority 0.99 × 3, 0.37 × 2 and minority 0.99 × 3, 0.26 × 2; Fe, majority 1.00 × 3, 0.98 × 2 and minority 0.26 × 2, 0.12, 0.11 × 2.", "The band gap runs from the top of the valence bands at the zone-boundary point k = (0.5, 0, 0.5) in the majority spin to the bottom of the conduction bands at Γ in the other. The least direct gap within one spin lies at a point near k = (0.29, −0.25, 0.54). Here k is in the reciprocal axes of the conventional cell."]}, "run_times": {"relaxation_and_ground_state": ["The learned potential PET-OMat, first guess at the structure, which DFT may not use (10 atoms): 13 s on 4 vCPUs (AMD EPYC).", "r²SCAN+U single point, 14 runs: from 7 s (10 atoms, 48 k-points, light settings) to 46 s (20 atoms, 24 k-points, spin-polarised, light settings) on 4 vCPUs (AMD EPYC), summing to 5.4 min.", "r²SCAN+U single point, 10 runs (spin-polarised): from 9 s (10 atoms, 5×5×5 k-mesh, light settings) to 3.7 min (40 atoms, 98 k-points) on 16 vCPUs (AMD EPYC), summing to 6.8 min.", "r²SCAN+U search for the lowest filling of the orbitals, 3 runs (10 atoms, 3×3×3 k-mesh, spin-polarised, light settings): 74 s to 3.1 min each on 4 vCPUs (AMD EPYC), summing to 7.2 min.", "r²SCAN+U relaxation, 9 runs (spin-polarised): from 22 s (10 atoms, 7×7×7 k-mesh, 2 steps) to 4.0 min (10 atoms, 7×7×7 k-mesh, 14 steps) on 16 vCPUs (AMD EPYC), summing to 11 min.", "r²SCAN+U single point with band energies, 2 runs (10 atoms, 392 k-points, spin-polarised): 19 s (bands at 73 k-points) and 26 s (bands at 261 k-points) on 16 vCPUs (AMD EPYC).", "Together these used 5.7 vCPU-hours."]}}